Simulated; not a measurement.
{"formula": "K2ZnO2", "space_group": "Ibam", "property": "dielectric response", "method": {"name": "r²SCAN perturbation theory, at 0 K", "program": "dft", "known_error": "In our tests against measurements, in r²SCAN, electronic permittivities of main-group and closed-shell compounds were typically 4% too high (65 crystals), and static ones under 20 were 4% off (85, mostly measured at room temperature)."}, "notes": ["The indices and the reflectance, at normal incidence, hold well below the gap and above the vibrations, and the polarisability is by Clausius and Mossotti's relation. A single permittivity is a mean over directions, and the single index and the reflectance follow from the mean electronic permittivity. The principal indices are listed lowest first, and the birefringence is their spread.", "Tensors have x along a and y in the plane of a and b, and a Born tensor is that of the atom at its site's listed position, with a row for each direction of the field.", "The listed frequencies are harmonic, at Γ and transverse, with each degenerate set given once. Stability away from Γ wasn't calculated.", "The remaining notes are on the crystal's structure and ground state.", "The gap in r²SCAN is typically 20 to 30% too narrow, by our tests."], "values": {"static_permittivity": 11.9, "electronic_permittivity": 3.07, "ionic_permittivity": 8.78, "refractive_index": 1.75, "principal_refractive_indices": [1.704, 1.736, 1.817], "birefringence": 0.113, "reflectance_below_the_gap": 0.075, "electronic_polarisability_Å3_per_formula_unit": 8.14, "static_permittivity_tensor": [[8.88, 0, 0], [0, 6.75, 0], [0, 0, 19.9]], "electronic_permittivity_tensor": [[3.01, 0, 0], [0, 2.9, 0], [0, 0, 3.3]], "born_charges_e": [{"site": "K", "mean": 1.14, "tensor": [[1.15, 0.12, 0], [0.05, 1.2, 0], [0, 0, 1.06]]}, {"site": "Zn", "mean": 1.71, "tensor": [[1.46, 0, 0], [0, 1.31, 0], [0, 0, 2.34]]}, {"site": "O", "mean": -1.99, "tensor": [[-1.88, -0.36, 0], [-0.37, -1.86, 0], [0, 0, -2.23]]}], "infrared_active_frequencies_cm-1": [71, 102, 127, 170, 201, 244, 276, 328, 377, 390], "permittivity_that_each_adds": [4.35, 0.08, 0.08, 1.28, 0.33, 0.38, 0.23, 1.19, 0.49, 0.36], "other_optical_frequencies_cm-1": [58, 106, 132, 141, 148, 148, 162, 176, 182, 194, 248, 269, 334, 354, 437, 472, 496], "highest_polar_longitudinal_frequency_cm-1": 485}, "structure": {"cell": {"a": 5.952, "b": 10.438, "c": 5.373}, "sites": [["K", "8j", 0.1372, 0.3475, 0], ["Zn", "4a", 0, 0, 0.25], ["O", "8j", 0.1854, 0.0957, 0]], "relaxed_in": "r²SCAN", "starting_structure": "a calculated one from the Materials Project"}, "ground_state": {"method": "r²SCAN", "program": "dft", "energy_above_hull_meV_per_atom": 0, "magnetic_order": "none"}, "notes_on_the_results": {"notes": ["Of the 8.78 that the ions add to the mean permittivity, 4.35 comes from the vibration at 71 cm⁻¹ (kinetic energy 55% K, 29% Zn and 16% O), 1.28 from that at 170 cm⁻¹ (59% K, 29% O and 12% Zn) and 1.19 from that at 328 cm⁻¹ (66% O and 34% Zn). The polar vibrations' mean frequency, weighted by what each adds and taken over inverse squares, is 96 cm⁻¹.", "The lowest optical vibration's kinetic energy is 84% K and 15% Zn, and the highest one's 100% O.", "The structure's symmetry forbids piezoelectricity."]}, "run_times": {"this_property": ["r²SCAN DFPT Γ-point phonons, permittivity and Born charges with their ground state (10 atoms, 96 k-points, further k-points of its own for the field's response): 59 s on 4 vCPUs (Intel Xeon 6975P-C)."]}}